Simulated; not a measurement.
{"formula": "Sr2Ag6InGa", "space_group": "C2/m", "property": "electric field gradients and quadrupole couplings", "method": {"name": "r²SCAN", "program": "dft", "known_error": "In our tests on 74 crystals, 83 quadrupole couplings of various elements lay typically 10% from the measured ones, and within 25% four times in five, though small ones can be far off."}, "notes": ["The gradients are for atoms at rest. Vzz is the tensor's principal value of largest size. A coupling is the size of eQVzz/h, for the isotope's tabulated quadrupole moment Q (Stone, IAEA, INDC(NDS)-0833, 2021). A site's number counts its element's sites in the structure's order.", "Spin–orbit coupling is left out, which can move the gradients at and beside In. In our tests it moved some heavy elements' by next to nothing, and Bi's in Bi₂Se₃ by over half."], "caution": "Some of these results are doubtful; see the notes after them.", "values": {"sites": {"Sr": {"Vzz_1e21_V_per_m2": 2.01, "asymmetry": 0.47, "isotope": "87Sr", "quadrupole_coupling_size_MHz": 14.8, "highest_NQR_line_MHz": 2.43}, "Ag1": {"Vzz_1e21_V_per_m2": -8.17, "asymmetry": 0.42}, "Ag2": {"Vzz_1e21_V_per_m2": -8.14, "asymmetry": 0.19}, "In": {"Vzz_1e21_V_per_m2": 11.1, "asymmetry": 0.03, "isotope": "115In", "quadrupole_coupling_size_MHz": 207, "highest_NQR_line_MHz": 34.5}, "Ga": {"Vzz_1e21_V_per_m2": 6.41, "asymmetry": 0.25, "Vzz_axis": "at 81° to its shortest bond (to Ag)", "isotope": "69Ga", "quadrupole_coupling_size_MHz": 26.5, "highest_NQR_line_MHz": 13.4}}}, "structure": {"cell": {"a": 12.829, "b": 5.748, "c": 8.99, "beta": 131.83}, "sites": [["Sr", "4i", 0.2535, 0, 0.7971], ["Ag", "4i", 0.2517, 0, 0.4065], ["Ag", "8j", 0.0124, 0.2516, 0.2718], ["In", "2a", 0, 0, 0], ["Ga", "2d", 0, 0.5, 0.5]], "relaxed_in": "r²SCAN", "starting_structure": "a calculated one from the Alexandria database"}, "ground_state": {"method": "r²SCAN", "program": "dft", "energy_above_hull_meV_per_atom": 103, "magnetic_order": "none"}, "notes_on_the_results": {"notes": ["By Löwdin's projections, Ga's p orbital along the axis of Vzz holds 0.86 electrons, and the two across it 0.99 each on average. These counts move charge from anions to cations, so they compare only between sites with like neighbours, and to about 0.03 electron. In our tests an imbalance of under 0.2 electron followed the gradient poorly.", "At Sr, Ag1, Ag2 and In, a coarser mesh of k-points may change the gradient by up to a quarter, or by 0.04 × 10²¹ V/m² where it is small."]}, "run_times": {"this_property": ["r²SCAN single point with electric field gradients, 2 runs (10 atoms): 31 s (864 k-points) and 57 s (1,620 k-points) on 16 vCPUs (Intel Xeon).", "r²SCAN single point (10 atoms, 360 k-points): 30 s on 16 vCPUs (Intel Xeon).", "Together these used 31 vCPU-minutes."]}}